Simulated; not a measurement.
{"formula": "Sr2Rh3Sb4", "space_group": "Fmmm", "property": "plasma frequency and Fermi velocity", "method": {"name": "r²SCAN", "program": "The DFT code and BoltzTraP2 26.3.1", "known_error": "In our tests on 28 metals, its plasma frequencies missed the measured ones by 13% in the median and were mostly too high, most of all in the magnets Fe and FeSn, at 1.7 and 2.6 times the measured."}, "notes": ["BoltzTraP2 interpolated the bands from 1109 irreducible k-points. The sums over the Fermi surface are at 300 K, without spin–orbit coupling. The plasma frequency is Drude's, unscreened. All electrons are taken to have one mean free path λ, which isn't calculated. Correlations that make electrons heavier are left out.", "These are the figures of the magnetic order that is given, and can change much with that order.", "The remaining notes are on the crystal's structure and ground state.", "The magnetic orders were compared without spin–orbit coupling, which is strong on Rh, and can change which is lowest."], "caution": "The crystal's structure or ground state is in some doubt; see the notes after the results.", "structure": {"cell": {"a": 6, "b": 10.667, "c": 13.556}, "sites": [["Sr", "8i", 0, 0, 0.3681], ["Rh", "4a", 0, 0, 0], ["Rh", "8e", 0.25, 0.25, 0], ["Sb", "16m", 0, 0.1625, 0.1451]], "relaxed_in": "r²SCAN", "starting_structure": "a calculated one from the Alexandria database"}, "values": {"plasma_frequency_eV": 2.27, "rms_fermi_velocity_1e5_m_per_s": 3.46, "resistivity_times_mean_free_path_1e-16_ohm_m2": 35.8, "lowest_plasma_frequency_eV": 1.67, "highest_plasma_frequency_eV": 2.69, "resistivity_times_mean_free_path_along_best_axis_1e-16_ohm_m2": 24.5, "resistivity_times_mean_free_path_along_worst_axis_1e-16_ohm_m2": 59.2, "spin_polarisation_of_current_percent": 36}, "ground_state": {"method": "r²SCAN", "program": "dft", "energy_above_hull_meV_per_atom": 122, "magnetic_order": "ferromagnetic", "kind_of_order_is_decided_in_this_method": false}, "notes_on_the_results": {"notes": ["The plasma frequency is 2.69 eV along c, 2.33 along b and 1.67 along a, with a root mean square of 2.27.", "The resistivity times λ is 24.5 × 10⁻¹⁶ Ω m² along c, 38.3 along b and 59.2 along a, with a harmonic mean of 35.8.", "The mean plasma frequency is 1.87 eV for the majority spin and 1.29 eV for the minority spin, which add in squares. In these sums the two spins have 0.28 and 0.12 states per eV and atom, with root-mean-square velocities of 3.41 and 3.55 × 10⁵ m/s. With one relaxation time, the current's spin polarisation is 36%, in favour of the majority spin.", "The remaining notes are on the crystal's structure and ground state.", "The magnetic order is undecided, since the lowest states are too close to rank with confidence. DFT often gives a metal weak moments that the real one lacks, so this one's may not be real."]}, "run_times": {"this_property": ["r²SCAN single point with band energies, 8 runs (9 atoms, 480 k-points, spin-polarised): from 21 s (bands at 440 k-points) to 80 s (bands at 320 k-points) on 16 vCPUs, summing to 5.9 min.", "BoltzTraP2, band interpolation and Boltzmann transport, 4 runs (9 atoms): from 3 s (10 bands, 77 irreducible k-points) to 10 s (11 bands, 1,109 irreducible k-points) on 4 vCPUs (Intel Xeon), summing to 22 s.", "Together these used 96 vCPU-minutes."]}}